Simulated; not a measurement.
{"formula": "Sr2TiO3F2", "space_group": "P4/nmm", "property": "Seebeck coefficient against doping and temperature", "of": {"carriers": "electrons"}, "method": {"name": "Boltzmann equation at a constant relaxation time, on r²SCAN's bands with spin–orbit coupling", "program": "The DFT code and BoltzTraP2 26.3.1", "known_error": "In our only tests with gaps over 1 eV in r²SCAN, on three oxides and TiCoSb, whose gaps reach 2.2 eV, it fell short of all 14 measured coefficients, typically by a third. Our checks add no k-points between the lines that a note describes, so a value can occasionally be off by several times what they show, above all where many bands cross near an edge, as in a supercell."}, "notes": ["Each mass is that of one parabolic band with as many electrons and the same conductivity or Seebeck coefficient.", "While one sign of carrier conducts, the coefficient depends on how the relaxation time changes with energy, and not on its length. The second set of values has scattering in proportion to the density of states, which in doped crystals missed measurements by more, nearly always falling short, and sometimes had the wrong sign.", "The highest power factor is sought among the dopings of 10¹⁷ to 10²¹ per cm³ that give the coefficient the carriers' own sign, and leave the Fermi level within 0.5 eV of the gap.", "Doping only moves the Fermi level in the static crystal's bands, which is crude at 10²¹ per cm³. Phonon drag and polarons are left out, and whether the crystal can be so doped or so heated isn't calculated.", "The remaining notes are on the crystal's structure and ground state.", "The gap in r²SCAN is typically 20 to 30% too narrow, by our tests."], "caution": "Some of these results are doubtful; see the notes after them.", "structure": {"origin_choice": 2, "cell": {"a": 3.778, "c": 15.694}, "sites": [["Sr", "2c", 0.25, 0.25, 0.0967], ["Sr", "2c", 0.25, 0.25, 0.3966], ["Ti", "2c", 0.25, 0.25, 0.7372], ["O", "2c", 0.25, 0.25, 0.8484], ["O", "4f", 0.75, 0.25, 0.2948], ["F", "2a", 0.75, 0.25, 0], ["F", "2c", 0.25, 0.25, 0.5566]], "relaxed_in": "r²SCAN", "starting_structure": "a calculated one from the Materials Cloud three-dimensional crystals database, as copied in the data set Massive Atomic Diversity"}, "values": {"net_doping_per_cm3": [1e+18, 1e+19, 1e+20, 1e+21], "seebeck_coefficient_microvolt_per_K": {"300 K": [-552, -354, -157, -23], "600 K": [-612, -414, -216, -47], "900 K": [-647, -449, -251, -69]}, "seebeck_coefficient_with_scattering_by_density_of_states_microvolt_per_K": {"300 K": [-548, -350, -153, -16], "600 K": [-604, -406, -208, -35], "900 K": [-636, -438, -239, -52]}, "seebeck_coefficient_by_axis_microvolt_per_K": {"a": {"300 K": [-552, -354, -157, -23], "600 K": [-612, -414, -216, -47], "900 K": [-647, -449, -251, -69]}, "c": {"300 K": [null, null, null, null], "600 K": [null, null, null, null], "900 K": [null, null, null, null]}}, "conductivity_over_relaxation_time_1e18_per_ohm_m_s": {"300 K": [0.03, 0.3, 3.0, 24], "600 K": [0.029, 0.29, 2.8, 24], "900 K": [0.027, 0.27, 2.7, 23]}, "conductivity_over_relaxation_time_by_axis_1e18_per_ohm_m_s": {"a": {"300 K": [0.045, 0.45, 4.4, 36], "600 K": [0.043, 0.43, 4.2, 35], "900 K": [0.041, 0.41, 4.0, 34]}, "c": {"300 K": [null, null, null, null], "600 K": [null, null, null, null], "900 K": [null, null, null, null]}}, "fermi_level_above_the_conduction_band_bottom_eV": {"300 K": [-0.11, -0.05, 0.02, 0.27], "600 K": [-0.27, -0.15, -0.01, 0.27], "900 K": [-0.43, -0.25, -0.06, 0.26]}, "conductivity_mass_in_electron_masses": {"300 K": [0.94, 0.94, 0.95, 1.2], "600 K": [0.99, 0.99, 1.0, 1.2], "900 K": [1.0, 1.0, 1.1, 1.2]}, "seebeck_mass_in_electron_masses": {"300 K": [1.6, 1.6, 1.4, 0.77], "600 K": [1.3, 1.2, 1.2, 0.79], "900 K": [1.1, 1.1, 1.1, 0.79]}, "highest_power_factor_over_relaxation_time_1e10_W_per_m_K2_s": {"300 K": 7.3, "600 K": 14, "900 K": 20}, "doping_at_that_power_factor_per_cm3": {"300 K": 9e+19, "600 K": 2e+20, "900 K": 3e+20}, "seebeck_coefficient_at_that_power_factor_microvolt_per_K": {"300 K": -170, "600 K": -171, "900 K": -173}, "gap_of_these_bands_eV": 2.72}, "ground_state": {"method": "r²SCAN", "program": "dft", "energy_above_hull_meV_per_atom": 75, "magnetic_order": "none"}, "notes_on_the_results": {"notes": ["The bands have a gap of 2.72 eV, against a gap of 2.72 eV without spin–orbit coupling.", "The sums count the calculated bands' states within 1.2 eV of the band edges, with BoltzTraP2's limit on the Fermi function's argument (fd._FD_XMAX) set to 60. For the second set, our script finds the mean squared velocity at each energy in bins of 0.005 meV, on up to eight randomly shifted k-meshes.", "BoltzTraP2 interpolated the bands from 254 k-points that symmetry leaves distinct, and misses further points near the edges by about 1 meV. The crystal's lattice planes lie up to 15.7 Å apart, so each k-point near a band edge was put on a line of 16 across the zone, at right angles to those planes. As a check, the sums were repeated with lines of half as many, and with a Fourier series that is smoother from one line to the next, each time with other random shifts. That changes the given tables of Seebeck coefficients and conductivities by 5% or less, with a coefficient's size taken as at least 86 μV/K and at most 500. Any that it changes by over 5%, or doesn't give, is null, as is an axis's coefficient wherever its conductivity is. So is any mass or power factor that rests on one, or itself changes by over 10%, or whose best doping isn't settled.", "The values without an axis are for grains of all orientations side by side. It can conduct under 5% as well along c as it does at best, so the coefficient there is of little use."]}, "run_times": {"this_property": ["r²SCAN+SOC single point with band energies, 4 runs (16 atoms, 36 k-points): from 11 s (bands at 9 k-points) to 46 s (bands at 188 k-points) on 16 vCPUs, summing to 1.7 min.", "BoltzTraP2, band interpolation and Boltzmann transport, 3 runs (16 atoms, 6 bands): from 12 s (145 irreducible k-points) to 22 s (254 irreducible k-points) on 4 vCPUs (AMD EPYC), summing to 56 s.", "Together these used 31 vCPU-minutes."]}}